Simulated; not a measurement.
{"formula": "U2Pu3O10", "space_group": "C2/m", "property": "refractive index and optical absorption", "method": {"name": "r²SCAN+U by independent particles, moved to HSE06's gap, without excitons, local fields, phonons or spin–orbit coupling", "program": "dft"}, "notes": ["Coordinates of k are in the reciprocal axes of the conventional cell.", "The remaining notes are on the crystal's structure and ground state.", "A partly filled 5f shell has several states in r²SCAN, and a calculation can end in one that is up to 0.1 eV per atom above the lowest, with another gap and another ranking of the magnetic orders.", "The ground state's moments on uranium and plutonium are the spins alone, without the orbital moments that spin–orbit coupling brings. The real moments on uranium and plutonium, and their order, may be quite different, or they may vanish.", "An order of f orbitals can distort a crystal far more here than it really does.", "r²SCAN puts the filled 5f levels of plutonium too high and the empty ones too low, so the real gap may be much wider than r²SCAN's, as it was by 1.5 to 2 eV in our tests of three dioxides.", "r²SCAN+U can choose the wrong magnetic order, or give one to a crystal that really has none."], "caution": "Some of these results are doubtful; see the notes after them.", "structure": {"cell": {"a": 12.137, "b": 5.427, "c": 8.591, "beta": 134.97}, "sites": [["U", "4i", 0.1998, 0, 0.7989], ["Pu", "2a", 0, 0, 0], ["Pu", "4i", 0.3995, 0, 0.6002], ["O", "4h", 0, 0.2477, 0.5], ["O", "8j", 0.1005, 0.25, 0.9005], ["O", "8j", 0.2007, 0.2493, 0.3002]], "relaxed_in": "r²SCAN+U (U = 1 eV on uranium)", "starting_structure": "a guess, made by putting other elements into another crystal's structure, and relaxing or resizing it with learned potentials"}, "values": {"refractive_index_at_589_nm": null, "onset_of_direct_absorption_at_1_per_μm_eV": null}, "ground_state": {"method": "r²SCAN+U", "program": "dft", "energy_above_hull_meV_per_atom": 1, "magnetic_order": "ferromagnetic"}, "notes_on_the_results": {"notes": ["The unshifted direct gap is under 0.15 eV. The dipoles grow as one over that gap, and a shift doesn't shrink them, so the absorption near the edge can be far too high. So none of the figures in these notes is given as a value.", "Optical spectrum by independent particles, in the DFT code with r²SCAN+U, without excitons, local fields, phonons or spin–orbit coupling. Every transition is moved up by 0.77 eV, which makes the least direct gap 0.91 eV, as in HSE06. The band gap in HSE06 is 0.80 eV, and without phonons nothing is absorbed between the two.", "The transition across r²SCAN+U's least direct gap, at the zone-boundary point k = (0.5, 0.5, 0), is forbidden or nearly so: its Kane energy 2|p|²/m is under 0.01 eV. No transition at that point up to 3.0 eV higher has a mean Kane energy of 1 eV.", "Averaged over polarisations, absorption reaches 1 per μm (10⁴ cm⁻¹) at 0.91 eV, which is 0.10 eV above the band gap of 0.80 eV, and 10 per μm at 1.02 eV. At 589 nm (2.10 eV) it is 6.2 per μm.", "Some polarisation reaches 1 per μm at 0.91 eV, and at 1.00 eV all of them do, a spread of 0.10 eV. The first polarisation lies at 27° from a and the last at 28° from c, 85° apart.", "Up to 8 eV, the mean ε₂, smoothed by 0.1 eV, has peaks of 11 at 1.2 eV, 2.4 at 2.4 eV, 1.6 at 4.2 eV and 5.2 at 6.2 eV.", "With the ions held, the mean permittivity is 9.27 in the static limit, for a long-wave index of 3.05 and a birefringence of 0.577. At 589 nm the mean refractive index is 2.17 (1.39 at 31° from a, 2.28 at 39° from c and 2.66 at 52° from b), with a birefringence of 1.270. That photon's energy lies above the direct gap, so the index there is the real part of a complex one, and can change fast with the wavelength. The mean index rises by 0.5005 from 656 to 486 nm, for an Abbe number of 2.4, which doesn't count, since the crystal absorbs at or near those wavelengths.", "Sunlight (AM1.5G) offers 54.4 mA/cm² above the band gap of 0.80 eV, of which a film 500 nm thick on a mirror, with no reflection at its front, absorbs 52.0 by direct transitions. With only the radiative loss of a perfect absorber with that gap, the film's efficiency would be 24.8%.", "The shift exceeds the gap that it corrects, so the strength of the absorption near the edge is uncertain. In a magnet one shift for all transitions is crude, and those within an ion's own shell, which colour many such crystals, are missing. Its magnetic order, with its orbitals, has less symmetry than the given structure, and so adds to any difference between polarisations. Domains, or warmth, would average that part out. With uranium and Pu, spin–orbit coupling could lower the edge by anything from almost nothing to about 1.2 eV, and no value from this spectrum is corrected for that. If p, d or f levels of uranium and Pu form a band edge, spin–orbit coupling mixes them, which can brighten a weak or forbidden transition, though not one that parity forbids, and can shrink the spread between polarisations. r²SCAN+U misplaces the f levels of uranium and Pu, so the transitions from or to them are unreliable.", "The remaining notes are on the crystal's structure and ground state.", "An order of the f orbitals strains the crystal by up to 1.0% and shifts atoms by up to 0.07 Å, which is averaged out in the structure that is given."], "on_the_method": {"known_error": "Our tests don't cover a spectrum that fails its checks."}}, "run_times": {"this_property": ["HSE06 single point with band energies, 4 runs (15 atoms, 36 k-points, spin-polarised): from 8.9 min (bands at 8 k-points) to 29 min (bands at 17 k-points) on 16 vCPUs, summing to 89 min.", "PBEsol+U single point, with its SCF unconverged (15 atoms, 3×3×3 k-mesh, spin-polarised): 15 min on 4 vCPUs (Intel Xeon).", "PBEsol+U single point, 2 runs (15 atoms, 3×3×3 k-mesh, spin-polarised): 33 s to 9.6 min each on 4 vCPUs (Intel Xeon).", "PBEsol+U search for the lowest filling of the orbitals (15 atoms, 3×3×3 k-mesh, spin-polarised, light settings): 4.4 min on 4 vCPUs (Intel Xeon).", "r²SCAN+U single point with independent-particle optics, with its SCF unconverged, 2 runs (15 atoms, 640 k-points, spin-polarised): 11 min (1 k-point for the optics, 78 empty bands) and 19 min (104 empty bands) on 16 vCPUs (Intel Xeon).", "r²SCAN+U single point with independent-particle optics, 2 runs (15 atoms, 640 k-points, spin-polarised): 20 min (1 k-point for the optics, 78 empty bands) and 54 min (104 empty bands, k·p interpolation between the k-points) on 16 vCPUs (Intel Xeon).", "Together these used 53 vCPU-hours."]}}